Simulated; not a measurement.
{"formula": "CdBeS2", "space_group": "P-4m2", "property": "band gap", "method": {"name": "HSE06, without phonons or spin–orbit coupling, but for the values that name the coupling", "program": "dft", "known_error": "In our tests on 150 semiconductors to which it gave 1 to 4 eV, HSE06 missed the measured gap by 0.3 eV on average, and was up to about 1 eV too narrow in ionic ones."}, "structure": {"cell": {"a": 3.709, "c": 5.618}, "sites": [["Cd", "1a", 0, 0, 0], ["Be", "1c", 0.5, 0.5, 0.5], ["S", "2g", 0, 0.5, 0.3013]], "relaxed_in": "r²SCAN", "starting_structure": "a calculated one from the Open Quantum Materials Database"}, "values": {"band_gap_eV": 3.23, "gap_type": "direct", "valence_top_at": "Γ", "conduction_bottom_at": "Γ", "least_direct_gap_eV": 3.23, "band_gap_with_spin_orbit_eV": 3.21}, "ground_state": {"method": "r²SCAN", "program": "dft", "energy_above_hull_meV_per_atom": 95, "band_gap_eV": 2.68, "magnetic_order": "none"}, "notes_on_the_results": {"notes": ["The gap with spin–orbit coupling is HSE06's, less the 0.02 eV that the coupling takes from the gap in r²SCAN on this structure."]}, "run_times": {"this_property": ["HSE06 single point with band energies (4 atoms, 108 k-points, bands at 1 k-point): 9 s on 16 vCPUs (AMD EPYC).", "r²SCAN+SOC single point with band energies (4 atoms, 108 k-points, with a search for the band edges over many further k-points): 14 s on 4 vCPUs (AMD EPYC).", "Together these used 3.3 vCPU-minutes.", "Of these, the runs added for a study of the band edges with spin–orbit coupling (methods run: r²SCAN+SOC) used 56 vCPU-seconds.", "A calculation may also rest on runs that weren't added for it."]}}